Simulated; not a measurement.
{"formula": "C35H38O5", "space_group": "P1", "property": "Bader charges", "method": {"name": "r²SCAN+rVV10, with Bader's analysis of the density", "program": "our DFT code", "known_error": "In our tests on over 100 crystals, our DFT code's and VASP's mean charges of an element differed by 0.01 e in the median, and by about 0.3 e at most, in perchlorates, where our DFT code's match a calculation with all the electrons."}, "notes": ["Sites are numbered by element in the order of the structure's list, and are given only where an element's atoms differ by 0.05 e or more.", "A Bader charge is not an oxidation state: in a salt it's usually smaller, and in an alloy it also counts how the atoms share the space.", "Our own script averages the atoms' charges, and gives any maximum of the density on a bond between two like atoms of a non-metal or metalloid to those atoms.", "The remaining notes are on the crystal's structure and ground state.", "In a crystal of molecules, the gap in r²SCAN+rVV10 was typically 35 to 45% narrower than by G₀W₀ in our tests."], "values": {"mean_charges_e": {"C": 0.06, "H": 0.1, "O": -1.18}, "charges_of_unlike_sites_e": {"C1": 0.56, "C2": -0.04, "C3": 0.5, "C4": 0.06, "C5": -0.03, "C6": -0.06, "C7": -0.05, "C8": 0.52, "C9": 0.01, "C10": 0.56, "C11": -0.05, "C12": -0.05, "C13": -0.02, "C14": -0.04, "C15": -0.05, "C16": -0.05, "C17": -0.06, "C18": -0.05, "C19": -0.04, "C20": -0.05, "C21": -0.03, "C22": -0.04, "C23": -0.05, "C24": -0.05, "C25": -0.06, "C26": -0.05, "C27": -0.04, "C28": -0.05, "C29": -0.05, "C30": -0.03, "C31": -0.03, "C32": -0.03, "C33": 0.02, "C34": 0.96, "C35": -0.04, "H1": 0.0, "H2": 0.63, "H3": 0.06, "H4": 0.06, "H5": 0.01, "H6": 0.04, "H7": 0.6, "H8": -0.01, "H9": 0.04, "H10": 0.04, "H11": 0.04, "H12": -0.02, "H13": 0.06, "H14": 0.05, "H15": 0.05, "H16": 0.02, "H17": 0.07, "H18": 0.03, "H19": 0.04, "H20": 0.06, "H21": 0.07, "H22": 0.06, "H23": 0.06, "H24": 0.03, "H25": 0.05, "H26": 0.06, "H27": 0.06, "H28": 0.06, "H29": 0.05, "H30": 0.06, "H31": 0.09, "H32": 0.59, "H33": 0.03, "H34": 0.05, "H35": 0.6, "H36": 0.03, "H37": -0.01, "H38": 0.07, "O1": -1.19, "O2": -1.16, "O3": -1.16, "O4": -1.14, "O5": -1.24}, "mean_basin_volumes_Å3": {"C": 10.0, "H": 6.0, "O": 15.1}}, "structure": {"cell": {"a": 8.031, "b": 9.713, "c": 9.805, "alpha": 79.74, "beta": 69.76, "gamma": 66.63}, "sites": [["C", "1a", 0, 0, 0], ["C", "1a", 0.0024, 0.144, 0.4316], ["C", "1a", 0.0701, 0.9386, 0.846], ["C", "1a", 0.0975, 0.2502, 0.4376], ["C", "1a", 0.1305, 0.3587, 0.1777], ["C", "1a", 0.1695, 0.9479, 0.0595], ["C", "1a", 0.1825, 0.8425, 0.1761], ["C", "1a", 0.1608, 0.7661, 0.8432], ["C", "1a", 0.2352, 0.2733, 0.2901], ["C", "1a", 0.2894, 0.7135, 0.6887], ["C", "1a", 0.3412, 0.7906, 0.2251], ["C", "1a", 0.3181, 1.0015, -0.0055], ["C", "1a", 0.3684, 0.542, 0.6901], ["C", "1a", 0.3735, 0.4686, 0.5779], ["C", "1a", 0.4404, 0.4547, 0.8009], ["C", "1a", 0.451, 0.3125, 0.5756], ["C", "1a", 0.4546, 0.7714, 0.6351], ["C", "1a", 0.4887, 0.8441, 0.1593], ["C", "1a", 0.4756, 0.9507, 0.0443], ["C", "1a", 0.4701, 0.8689, 0.5123], ["C", "1a", 0.5184, 0.299, 0.7986], ["C", "1a", 0.5243, 0.227, 0.6857], ["C", "1a", 0.595, 0.7254, 0.7041], ["C", "1a", 0.6259, 0.9143, 0.4563], ["C", "1a", 0.681, 0.401, 0.1096], ["C", "1a", 0.7507, 0.7704, 0.6487], ["C", "1a", 0.7561, 0.2449, 0.1085], ["C", "1a", 0.768, 0.8637, 0.5232], ["C", "1a", 0.7621, 0.4863, -0.003], ["C", "1a", 0.8452, 0.4949, 0.3852], ["C", "1a", 0.9121, 0.1714, 0.9935], ["C", "1a", 0.916, 0.4141, 0.8812], ["C", "1a", 0.9518, 0.4026, 0.4946], ["C", "1a", 0.978, 0.5033, 0.2361], ["C", "1a", 0.9885, 0.2585, 0.8788], ["H", "1a", 0.0243, 0.4672, 0.5164], ["H", "1a", 0.0098, 0.6543, 0.98], ["H", "1a", 0.0679, 0.8013, 0.2316], ["H", "1a", 0.0612, 0.2909, 0.1567], ["H", "1a", 0.1088, 0.0374, 0.387], ["H", "1a", 0.1069, 0.2067, 0.7857], ["H", "1a", 0.0786, 0.8624, 0.6263], ["H", "1a", 0.1807, 0.1985, 0.5139], ["H", "1a", 0.1752, 0.9855, 0.7747], ["H", "1a", 0.2271, 0.3806, 0.0739], ["H", "1a", 0.2468, 0.7241, 0.9176], ["H", "1a", 0.3136, 0.3377, 0.3033], ["H", "1a", 0.3458, 0.7122, 0.3185], ["H", "1a", 0.3108, 0.0858, 0.9059], ["H", "1a", 0.3145, 0.5346, 0.4928], ["H", "1a", 0.3406, 0.1656, 0.2469], ["H", "1a", 0.3627, 0.905, 0.4576], ["H", "1a", 0.4371, 0.5065, 0.8914], ["H", "1a", 0.4552, 0.2569, 0.4871], ["H", "1a", 0.577, 0.2346, 0.8845], ["H", "1a", 0.6114, 0.8046, 0.1984], ["H", "1a", 0.5864, 0.1057, 0.6825], ["H", "1a", 0.5873, 0.9965, -0.0036], ["H", "1a", 0.5594, 0.4565, 0.1997], ["H", "1a", 0.5876, 0.65, 0.7997], ["H", "1a", 0.6392, 0.9854, 0.3575], ["H", "1a", 0.6938, 0.179, 0.1971], ["H", "1a", 0.7058, 0.6077, -0.0005], ["H", "1a", 0.755, 0.4389, 0.3758], ["H", "1a", 0.753, 0.6079, 0.4207], ["H", "1a", 0.8608, 0.7301, 0.7017], ["H", "1a", 0.8471, 0.9213, 0.8333], ["H", "1a", 0.8477, 0.3886, 0.5976], ["H", "1a", 0.8913, 0.8964, 0.4778], ["H", "1a", 0.9025, 0.8424, 0.1107], ["H", "1a", 0.9162, 0.1221, 0.5405], ["H", "1a", 0.9086, 0.1899, 0.3629], ["H", "1a", 0.9813, 0.4788, 0.7928], ["O", "1a", 0.0129, 0.7077, 0.8852], ["O", "1a", 0.1773, 0.7667, 0.5922], ["O", "1a", 0.8527, 0.95, 0.0922], ["O", "1a", 0.9169, 0.9876, 0.7856], ["O", "1a", 0.9636, 0.6237, 0.166]], "relaxed_in": "r²SCAN+rVV10", "starting_structure": "a measured one from the Crystallography Open Database"}, "ground_state": {"method": "r²SCAN+rVV10", "program": "our DFT code", "energy_above_hull_meV_per_atom": 156, "magnetic_order": "none"}, "notes_on_the_results": {"notes": ["The remaining notes are on the crystal's structure and ground state.", "Its volume ends 6% smaller than in the measured structure from which it began. The calculation leaves out thermal and zero-point expansion."]}, "run_times": {"this_property": ["Our DFT code, r²SCAN+rVV10 single point with Bader charges (78 atoms, 75 k-points): 1.8 min on 16 vCPUs (Intel Xeon)."]}}